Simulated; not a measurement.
{"formula": "TmPt3", "space_group": "Pm-3m", "property": "relaxed structure and ground state", "method": {"name": "SCAN", "program": "VASP 6.6.1", "in_general": "The crystal is relaxed with density functional theory in VASP, a plane-wave PAW code, using SCAN, a meta-GGA functional, with spin. DFT starts from a learned potential's guess (PET-MAD or PET-OMat) where that lies near the starting structure, and from the starting structure too where the guess goes far. A few collinear magnetic orders are tried wherever a moment survives, and the relaxation keeps the starting symmetry unless such an order lowers it. All this is at 0 K, for perfectly ordered crystals, without zero-point energy, spin–orbit coupling, a Hubbard U or long-range dispersion forces. VASP gives the energies, forces and stresses, and our own optimiser moves the atoms and the cell, with the stress corrected for the finite cutoff.", "caveats": ["Holding 4f in the core can leave false steps in formation energy against La and Lu, which keep it in the valence. We haven't measured them in SCAN. A frozen 4f shell overstates the lanthanides' contraction. In our r²SCAN tests against measured cells, insulators' volumes were typically 2% too large with Pr or Nd and 1 to 2% too small with Dy to Tm, against 0.5% too large with Y, La or Lu.", "Our PAW files hold the 4f electrons of Tm in the core, as those of a trivalent ion, so its 4f moments and levels are left out unless a method treats that shell by name."]}, "notes": ["Tm is calculated as trivalent, with its 4f electrons held in the core, so their moment and levels are left out.", "Holding 4f in the core can leave false steps in formation energy against La and Lu, which keep it in the valence. We haven't measured them in SCAN. A frozen 4f shell overstates the lanthanides' contraction. In our r²SCAN tests against measured cells, insulators' volumes were typically 2% too large with Pr or Nd and 1 to 2% too small with Dy to Tm, against 0.5% too large with Y, La or Lu."], "structure": {"cell": {"a": 4.018}, "sites": [["Tm", "1a", 0, 0, 0], ["Pt", "3c", 0, 0.5, 0.5]], "relaxed_in": "SCAN", "starting_structure": "a measured one from the Crystallography Open Database", "before_relaxation": {"space_group": "Pm-3m", "cell": {"a": 4.04}, "sites": [["Tm", "1a", 0, 0, 0], ["Pt", "3c", 0, 0.5, 0.5]]}}, "values": {"volume_Å3_per_atom": 16.22, "density_g_per_cm3": 19.3, "formation_energy_eV_per_atom": -1.227, "band_gap_eV": 0.0, "magnetic_order_without_4f_moments": "none"}, "measured": ["Measured at an unlisted temperature: a = 4.040 Å (Erdmann and Keller, Journal of Solid State Chemistry 7, 40, 1973; COD 1523571). The relaxed volume is 1.6% smaller."], "notes_on_the_results": {"notes": ["Relaxed TmPt₃: space group Pm-3m, 4 atoms in the primitive cell, 16.22 Å³ per atom, 19.30 g/cm³", "Neighbours: Tm has 12 Pt at 2.84 Å [cuboctahedron]. Pt has 4 Tm at 2.84 Å and 8 Pt at 2.84 Å [cuboctahedron].", "Formation energy: −1.227 eV per atom, from hcp Tm (space group P6_3/mmc, with weak ferromagnetic 5d moments in SCAN) and fcc Pt (space group Fm-3m, ferromagnetic in SCAN, unlike the real metal).", "Magnetism: no moments. No lower state came from starting with parallel spins. Tm's 4f moment is left out, since its 4f electrons are held in the core.", "Band gap (SCAN): none, so it is a metal. The density of states at the Fermi level, averaged over about 0.1 eV, is 0.68 per eV per atom."]}, "run_times": {"this_calculation": ["VASP, SCAN single point, 3 runs (4 atoms, light settings): from 21 s (500 k-points) to 65 s (500 k-points, spin-polarised) on 4 vCPUs (AMD EPYC), summing to 1.8 min.", "The learned potential PET-OMat, finite-difference Hessian to precondition DFT's relaxation, 2 runs (4 atoms): 9 to 11 s each on 4 vCPUs (AMD EPYC).", "VASP, SCAN relaxation (4 atoms, 500 k-points, 4 steps): 84 s on 4 vCPUs (AMD EPYC).", "VASP, SCAN relaxation (4 atoms, 13×13×13 k-mesh, 3 steps): 98 s on 16 vCPUs (AMD EPYC).", "VASP, SCAN single point with band energies (4 atoms, 686 k-points, bands at 100 k-points): 63 s on 4 vCPUs (AMD EPYC).", "Together these used 45 vCPU-minutes."]}}